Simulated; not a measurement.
{"formula": "RbClO3", "space_group": "R3m", "property": "phonon spectrum", "method": {"name": "harmonic phonons by finite displacements in r²SCAN", "program": "The DFT code for the forces and phonopy 4.13 for the interpolation, with our own scripts for the force constants and sums", "known_error": "In our tests of r²SCAN on insulators without moments, the highest optical frequency at Γ, without any longitudinal shift, was typically 1.3% from the measured one (91 crystals) and the entropy at 298 K 1.2% (62), with nine in ten within about 6 and 4%, but one soft polar mode was 30% too low."}, "notes": ["The force constants are from frozen waves at 13 distinct wavevectors, on a superlattice that is at least 17 Å across.", "The LO–TO splitting is from Born charges and ε∞ found by perturbation theory with r²SCAN.", "The optical frequencies at Γ are without the shift of the longitudinal modes.", "The sums over the modes are given whether or not the crystal survives to each temperature, and leave out anharmonicity and thermal expansion.", "An instability between the calculated wavevectors could be missed, as could a weak one to a uniform strain.", "The Debye temperature is that of a Debye spectrum with the same mean frequency, and can lie far from the usual one, which rests on the sound waves.", "The dispersion's lines are in the reciprocal axes of the conventional cell, and run from Γ up to the wave that doubles the primitive cell. A point with * is interpolated, which is least sure for the lowest branches, and can make a real mode imaginary. At ζ = 0 the longitudinal modes have their shift for that direction.", "Wavevectors q are in the reciprocal axes of the conventional cell.", "The remaining notes are on the crystal's structure and ground state.", "The gap in r²SCAN is typically 20 to 30% too narrow, by our tests."], "caution": "The crystal's structure or ground state is in some doubt; see the notes after the results.", "structure": {"cell": {"a": 6.077, "c": 8.113}, "sites": [["Rb", "3a", 0, 0, 0], ["Cl", "3a", 0, 0, 0.4665], ["O", "9b", 0.1314, 0.8686, 0.3961]], "relaxed_in": "r²SCAN", "starting_structure": "a measured one from the Crystallography Open Database"}, "values": {"has_imaginary_modes": false, "highest_frequency_cm-1": 1021, "optical_frequencies_at_gamma_cm-1": [79, 102, 102, 130, 147, 147, 480, 480, 609, 938, 945, 945], "highest_longitudinal_frequency_at_gamma_cm-1": 1021, "frequencies_at_zone_boundary_cm-1": {"q = (0, 1/2, 1)": [49, 55, 74, 91, 95, 115, 118, 136, 153, 486, 487, 608, 931, 969, 977], "q = (1/2, 0, 1/2)": [52, 61, 72, 85, 96, 117, 123, 147, 149, 481, 487, 610, 933, 942, 1003], "q = (0, 0, 3/2)": [71, 71, 71, 85, 85, 97, 136, 138, 138, 487, 487, 609, 938, 974, 974]}, "dispersion_cm-1": {"(ζ, 0, 0)": {"ζ = 0": [0, 0, 0, 79, 102, 130, 130, 147, 155, 480, 486, 609, 938, 945, 1021], "ζ = 3/8*": [44, 47, 75, 82, 97, 117, 125, 146, 148, 482, 487, 609, 936, 949, 1010], "ζ = 3/4": [53, 69, 78, 90, 98, 112, 114, 138, 145, 484, 487, 610, 936, 958, 984], "ζ = 9/8*": [58, 60, 75, 95, 98, 108, 123, 136, 142, 485, 486, 611, 938, 965, 971], "ζ = 3/2": [49, 55, 74, 91, 95, 115, 118, 136, 153, 486, 487, 608, 931, 969, 977]}, "(ζ, ζ, 0)": {"ζ = 0": [0, 0, 0, 79, 102, 130, 130, 147, 155, 480, 486, 609, 938, 945, 1021], "ζ = 1/6*": [34, 39, 60, 80, 101, 122, 127, 146, 150, 481, 487, 609, 936, 948, 1013], "ζ = 1/4": [46, 53, 78, 85, 100, 109, 124, 144, 148, 482, 488, 609, 934, 952, 1007], "ζ = 1/3*": [51, 63, 80, 85, 99, 106, 121, 140, 149, 484, 488, 608, 932, 957, 997], "ζ = 1/2": [49, 55, 74, 91, 95, 115, 118, 136, 153, 486, 487, 608, 931, 969, 977]}, "(0, 0, ζ)": {"ζ = 0": [0, 0, 0, 102, 102, 120, 130, 147, 147, 480, 480, 619, 945, 945, 948], "ζ = 3/8*": [26, 26, 39, 101, 101, 117, 126, 143, 143, 480, 480, 617, 946, 950, 950], "ζ = 3/4": [52, 52, 65, 102, 102, 115, 120, 137, 137, 483, 483, 613, 942, 960, 960], "ζ = 9/8*": [65, 65, 71, 93, 93, 103, 131, 137, 137, 486, 486, 610, 939, 970, 970], "ζ = 3/2": [71, 71, 71, 85, 85, 97, 136, 138, 138, 487, 487, 609, 938, 974, 974]}}, "density_of_states": {"bin_width_cm-1": 100, "percent_of_modes": [32, 28, 0, 0, 13, 0, 7, 0, 0, 19, 1]}, "mean_frequency_cm-1": 356, "mean_frequency_by_element_cm-1": {"Rb": 73, "Cl": 485, "O": 408}, "debye_temperature_of_the_mean_frequency_K": 684, "widest_gap_cm-1": 325, "branch_groups": [{"branches": 9, "range_cm-1": [0, 155], "kinetic_energy_percent": {"O": 51, "Rb": 33, "Cl": 16}}, {"branches": 2, "range_cm-1": [480, 488], "kinetic_energy_percent": {"O": 88, "Cl": 12}}, {"branches": 1, "range_cm-1": [608, 619], "kinetic_energy_percent": {"O": 69, "Cl": 31}}, {"branches": 3, "range_cm-1": [931, 1021], "kinetic_energy_percent": {"O": 65, "Cl": 35}}], "zero_point_energy_meV_per_atom": 66.3, "vibrational_free_energy_meV_per_atom": {"50 K": 65, "100 K": 61, "200 K": 43, "298 K": 17, "600 K": -99, "1000 K": -307}, "vibrational_entropy_J_per_K_mol_atoms": {"50 K": 4.8, "100 K": 12.2, "200 K": 22.2, "298 K": 29.1, "600 K": 43.7, "1000 K": 55.6}, "isochoric_heat_capacity_J_per_K_mol_atoms": {"50 K": 8.1, "100 K": 12.7, "200 K": 16.3, "298 K": 18.7, "600 K": 22.5, "1000 K": 24.0}, "isochoric_specific_heat_at_298_K_J_per_g_K": 0.554, "mean_on_site_force_constant_N_per_m": {"Rb": 30, "Cl": 802, "O": 266}, "rms_displacement_along_one_axis_at_298_K_Å": {"Rb": 0.157, "Cl": 0.131, "O": 0.171}, "rms_displacement_along_one_axis_at_0_K_Å": {"Rb": 0.055, "Cl": 0.053, "O": 0.078}, "rms_displacement_by_axis_at_298_K_Å": {"Rb": {"c": 0.176, "perpendicular to c": 0.147}, "Cl": {"c": 0.128, "perpendicular to c": 0.132}, "O": {"c": 0.187, "perpendicular to c": 0.163}}}, "measured": ["The measured heat capacity is 20.64 J/(K·mol of atoms), at 298.15 K (assessed by Parker et al., Journal of Physical and Chemical Reference Data, 1987).", "The measured standard entropy is 30.38 J/(K·mol of atoms), at 298.15 K (assessed by Parker et al., Journal of Physical and Chemical Reference Data, 1987).", "A measured heat capacity is at constant pressure, and so tends to lie above one at constant volume. It also includes any share of the spins and of the conduction electrons.", "A measured entropy includes any share of the spins and of the conduction electrons, and what expansion adds, which a value at a fixed volume leaves out.", "Measured: heat capacity 103.2 J/(mol K) (298.15 K, calorimetry).", "Measured: heat capacity 103.2 J/(mol K) (298 K).", "Measured: standard entropy 151.9 J/(mol K), or 30.38 J/(K·mol of atoms) (298 K).", "Measured: standard entropy 152 J/(mol K) (298 K)."], "ground_state": {"method": "r²SCAN", "program": "dft", "energy_above_hull_meV_per_atom": 97, "magnetic_order": "none"}, "notes_on_the_results": {"notes": ["The zone's boundary is listed only where a wave doubles the cell. The softest mode there has 77% of its kinetic energy on Rb and 15% on O. Rb moves furthest.", "The remaining notes are on the crystal's structure and ground state.", "Learned potentials relaxed some other structures of this formula and put them higher, and DFT didn't calculate them, so one may still be lower."]}, "run_times": {"this_property": ["r²SCAN single point, 111 runs: from 5 s (5 atoms, 128 k-points) to 25 s (20 atoms, 32 k-points) on 4 vCPUs, summing to 30 min.", "r²SCAN DFPT permittivity and Born charges with their ground state (5 atoms, 108 k-points, further k-points of its own for the field's response): 7 s on 4 vCPUs (AMD EPYC).", "phonopy, phonon spectrum and thermal properties from given force constants (5 atoms): 3 s on 4 vCPUs (AMD EPYC).", "phonopy, phonon density of states from given force constants (5 atoms): 2 s on 4 vCPUs (AMD EPYC).", "phonopy, phonon dispersion from given force constants (5 atoms): 2 s on 4 vCPUs (AMD EPYC).", "Together these used 2.0 vCPU-hours."]}}